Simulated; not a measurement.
{"formula": "PrCuSi", "space_group": "P6_3/mmc", "property": "vacancy", "of": {"defect": "Si vacancy", "charge": 0}, "method": {"name": "r²SCAN supercell, relaxed in a fixed cell", "program": "our DFT code", "known_error": "In 25 pure metals the vacancy's energy was 0.3 eV from the measured one on average and up to 1.1 eV off; no alloy or metallic compound was checked, and of magnetic compounds only two oxides, whose O vacancies were 0.3 and 0.9 eV too high."}, "notes": ["It is in a supercell of 48 atoms that repeats every 11.0 Å.", "The 4f electrons of Pr are held in the core, so their moments are left out, and their number can't change beside a vacancy.", "In the compound the chemical potential of Si is at most its element's, and wherever it is lower, the vacancy costs less by as much.", "The remaining notes are on the crystal's structure and ground state.", "Pr is calculated as trivalent, with its 4f electrons held in the core, so their moment and levels are left out. Its PAW file is pslibrary's, regenerated with an added f projector that was set by agreement with VASP."], "caution": "The crystal's structure or ground state is in some doubt; see the notes after the results.", "structure": {"cell": {"a": 4.171, "c": 8.263}, "sites": [["Pr", "2a", 0, 0, 0], ["Cu", "2c", "1/3", "2/3", 0.25], ["Si", "2d", "1/3", "2/3", 0.75]], "relaxed_in": "r²SCAN", "starting_structure": "a measured one from the Crystallography Open Database"}, "values": {"formation_energy_with_its_atom_put_in_its_element_eV": 2.69, "the_same_with_no_atom_moved_eV": 2.81, "element_as": "Si (space group Fd-3m)", "change_of_net_moment_without_4f_moments_muB": 0.0}, "ground_state": {"method": "r²SCAN", "program": "our DFT code", "energy_above_hull_meV_per_atom": 0, "magnetic_order_without_4f_moments": "none"}, "notes_on_the_results": {"notes": ["Relaxing moves the nearest atoms: 3 Cu by 0.14 Å outwards.", "A learned potential (PET-OMat) gave DFT its first guess, and found no other low minimum by pushing the atoms around this vacancy.", "The remaining notes are on the crystal's structure and ground state.", "Learned potentials relaxed some other structures of this formula and put them higher, and DFT didn't calculate them, so one may still be lower."]}, "run_times": {"this_property": ["The learned potential PET-OMat, relaxations of a supercell with a vacancy (47 atoms, 1 defect position): 34 s on 16 vCPUs (AMD EPYC).", "Our DFT code, r²SCAN relaxation in a fixed cell, 2 runs (16 k-points, 4 steps): 39 s (48 atoms) and 44 s (47 atoms) on 16 vCPUs (Intel Xeon).", "Our DFT code, r²SCAN single point, 4 runs (47 atoms): from 44 s (16 k-points) to 3.2 min (144 k-points) on 16 vCPUs (Intel Xeon), summing to 5.8 min.", "Our DFT code, r²SCAN single point, 2 runs (6 atoms): 12 s (128 k-points) and 29 s (1,152 k-points) on 4 vCPUs (Intel Xeon).", "Together these used 2.1 vCPU-hours.", "Its runs, timed or not, include those on the perfect crystal, but not any shared ones behind its element's energy."]}}